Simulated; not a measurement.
{"material": "amorphous Zr₆₀Ta₂₃Ge₁₇ oxide", "nominal_atomic_percent": {"Ge": 5.46, "O": 67.9, "Ta": 7.38, "Zr": 19.26}, "how_its_cells_were_made": "The learned potential PET-MAD-S 1.6 cooled 6 melts of about 99 atoms (starting temperature 3300 to 4200 K) at 73 to 260 K/ps, with its pressure corrected to DFT's, to 45% of their starting temperature, and then to 300 K in a few ps. VASP, in r²SCAN+rVV10 without spin, then relaxed each glass's atoms and volume at 0 K. Springs kept the hot anions from pairing. So fast a quench leaves more disorder than a real glass has, and the composition may really crystallise or unmix.", "cells": 6, "density": {"method": "The volume that VASP's r²SCAN+rVV10 gave after the learned potential's quench.", "known_error": "It was 4% from the measured density (root mean square) in 45 oxide glasses and dense films.", "g_per_cm3": 5.91}, "thermal_conductivity": {"method": "Calculated by the harmonic theory of Allen and Feldman, in r²SCAN+rVV10 without spin, by our plane-wave PAW DFT code. That relaxed each cell's atoms again at its volume, to 0.003 eV/Å, and found its force constants by perturbation theory, at 500 eV and Γ. They were interpolated to 4×4×4 wavevectors, with the long-ranged forces of the Born charges. A mode's diffusivity sums its couplings to the others by the heat flux, and we gave that sum's delta function a Gaussian's standard deviation of 1.1 to 1.2 meV, which is four spacings of the lower half of the modes. The modes have Bose–Einstein statistics, and the structure is frozen at every temperature. Anharmonicity, the long free paths of sound waves, any electrons' heat and a film's interfaces are left out.", "known_error": "It usually reads low, and it failed its check on films. For about 55 bulk oxide glasses at room temperature, it gave a median 0.8 of the measured value, and 0.65 to 1.1 for eight in ten. About a quarter of those were measured as diffusivities, which we multiplied by our own heat capacities. For 19 oxide and nitride films the median was 0.8 too, but that range was 0.5 to 1.6, and it predicted the changes between one laboratory's films no better than assuming none. In–Zn and In–Ga–Zn oxides read 0.45 to 0.75, and no oxide of Hf or Zr could be checked. Other temperatures are nearly unchecked, and the cold values can be much lower still, as Si₃N₄'s was at 100 K.", "numerical_tests": "In tests on three to fourteen oxide cells each, other k-points, a higher cutoff or HSE06 moved the value at 300 K by under 2%. Twice the atoms moved Al₂O₃'s by 2%, and SiO₂'s by −1 ± 8%. VASP's force constants, with our own sum, agreed within 3% in two cells.", "cautions": ["Some of these results are doubtful; see the notes after them."], "at_300_k_w_per_m_k": 0.867, "its_standard_error_over_the_cells": 0.02, "by_cell_at_300_k_w_per_m_k": {"1": 0.859, "2": 0.823, "3": 0.889, "4": 0.846, "5": 0.965, "6": 0.821}, "thermal_diffusivity_at_300_k_mm2_per_s": 0.362, "by_temperature_w_per_m_k": {"100 K": 0.423, "150 K": 0.593, "200 K": 0.715, "250 K": 0.803, "300 K": 0.867, "400 K": 0.948, "500 K": 0.994, "600 K": 1.02}, "notes_on_the_results": {"cautions": ["In cell 6, the Bragg reflections are near or over our limit for a glass, so there may be some crystalline order.", "In cell 1, some interpolated modes away from Γ are imaginary, and are left out."]}}, "minimum_thermal_conductivity": {"method": "Cahill and Pohl's formula, for comparison, with the speeds of sound from Voigt's averages of VASP's r²SCAN+rVV10 elastic constants. For those a learned potential proposed how the ions follow a strain.", "known_error": "For about 75 oxides and nitrides, the value at 300 K was a median 1.0 times the measured one, and 0.7 to 1.6 for eight in ten. Such cells' Young's moduli average about a fifth under the measured ones, so the speeds are probably a tenth low.", "longitudinal_and_transverse_speeds_km_per_s": [5.15, 2.75], "at_300_k_w_per_m_k": 0.96, "at_high_temperature_w_per_m_k": 1.1}, "thermodynamics": {"method": "Our harmonic sums over the same r²SCAN+rVV10 modes of our DFT code, at constant volume.", "known_error": "They weren't checked against measurements. They leave out anharmonicity, expansion, the glass transition and the configurational entropy.", "heat_capacity_j_per_g_k": {"100 K": 0.163, "150 K": 0.25, "200 K": 0.317, "250 K": 0.368, "300 K": 0.405, "400 K": 0.453, "500 K": 0.482, "600 K": 0.499}, "vibrational_entropy_at_300_k_j_per_k_and_mole_of_atoms": 19.1, "zero_point_energy_mev_per_atom": 71.0}, "vibrations": {"method": "Our sums over the same harmonic r²SCAN+rVV10 modes and Allen–Feldman diffusivities of our DFT code, with the cells pooled. A participation ratio is 1 where all atoms share a mode's energy equally.", "known_error": "They weren't checked against measurements. In four cells of various glasses, VASP's wavenumbers agreed within about 5 cm⁻¹ (root mean square). So small a cell describes the lowest band poorly, and overstates a localised mode's participation ratio.", "columns": ["per cent of the modes", "their mean diffusivity in mm²/s", "per cent of the conductivity at 300 K", "their mean participation ratio at Γ", "per cent of the infrared intensity at Γ, by the Born charges of every cell"], "by_wavenumber_per_cm": {"0 to 50": [1.5, 0.972, 5.3, 0.18, 0.1], "50 to 100": [6.3, 0.547, 12.7, 0.28, 0.6], "100 to 150": [8.6, 0.436, 13.6, 0.33, 1.6], "150 to 200": [9.2, 0.401, 12.9, 0.39, 3.1], "200 to 250": [9.1, 0.367, 11.3, 0.42, 5.9], "250 to 300": [8.7, 0.336, 9.4, 0.43, 9.4], "300 to 350": [7.9, 0.299, 7.2, 0.42, 10.4], "350 to 400": [7.2, 0.29, 6.0, 0.39, 10.8], "400 to 450": [6.6, 0.267, 4.7, 0.36, 9.8], "450 to 500": [6.8, 0.252, 4.2, 0.31, 10.3], "500 to 550": [5.3, 0.259, 3.1, 0.28, 8.7], "550 to 600": [4.0, 0.277, 2.3, 0.23, 6.4], "600 to 650": [3.5, 0.298, 1.9, 0.22, 5.4], "650 to 700": [3.2, 0.328, 1.7, 0.23, 4.6], "700 to 750": [3.0, 0.325, 1.5, 0.23, 4.2], "750 to 800": [2.8, 0.304, 1.1, 0.21, 2.9], "800 to 850": [2.7, 0.21, 0.7, 0.17, 2.2], "850 to 900": [2.1, 0.154, 0.3, 0.1, 2.3], "900 to 950": [1.0, 0.132, 0.1, 0.05, 1.1], "950 to 1000": [0.3, 0.049, 0.0, 0.03, 0.3]}}, "dielectric_response": {"method": "Perturbation theory in r²SCAN+rVV10 by our DFT code, on a shifted 2×2×2 mesh, with the ions' part from the harmonic modes at Γ. One soft mode can dominate that part in a cell, so these are medians over every cell.", "known_error": "These weren't themselves checked against measurements. In 356 oxide cells both constants were a median 2% above those of a method in VASP, whose static constant erred by about 25% against measured oxides. That one was 1.6 to 1.8 times too high for five of nine films with much La or Zr, and only 0.4 to 0.6 of the four highest measured constants, those of Nb₂O₅, SrTa₂O₆, LaLuO₃ and a bismuth borate.", "electronic_dielectric_constant": 4.32, "static_dielectric_constant": 19.8, "mean_born_charges_e": {"Ge": 3.85, "O": -2.42, "Ta": 5.78, "Zr": 5.22}}, "notes_on_the_results": {"remarks": ["1 of the 6 melts showed Bragg peaks at first, and ended amorphous only when cooled again, faster."]}, "run_times": ["r²SCAN+rVV10 relaxation, perturbation theory with a field and Allen–Feldman sums in our DFT code, 6 runs (96 to 100 atoms): 532 to 631 s each on 16 vCPUs (AMD EPYC)."]}